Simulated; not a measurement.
{"material": "amorphous HfO₂", "defect": "interstitial Li", "method": "These results are calculated by density functional theory, in the hybrid HSE06 unless a key names another functional. The film is modelled by 6 periodic cells, with no surface, which were chosen from 12 for a low energy and a wide gap. First the learned potential PET-MAD-S 1.6 quenched them from the melt at about 70 K/ps, with springs to keep hot anions from pairing. r²SCAN then aged each by keeping whichever of over 100 local disturbances lowered it, and r²SCAN+rVV10 relaxed it to zero stress. Plain r²SCAN then relaxed its atoms once more. Each site is a random hollow of a cell. The film only relaxes about the defect, and isn't melted or annealed with it, so an impurity that was there during growth may be bonded otherwise. The search can move the defect by a bond or more, and to another place at each charge. Our plane-wave PAW DFT code relaxed each charge at fixed volume and spin, first in r²SCAN (500 eV) from distorted starts and from the neighbouring charges' structures, and then in HSE06 (450 eV) from the best of those, at Γ. Spin–orbit coupling and zero-point motion are left out. Charged cells have Kumagai and Oba's correction, and vertical levels that of Gake et al., both in our own code, with the film's dielectric constants from perturbation theory in r²SCAN, at Γ in one to three of its cells.", "known_error": "In our tests, mostly on vacancies, H and main-group guests in oxides and nitrides, a site's thermodynamic level in HSE06 moved by 0.05 eV in VASP at the same structures (root mean square), by 0.2 in a cell four times as large, and by 0.2 with 60% more starts, which moved a mean of six sites by 0.1. Most hardly moved, and a few by 1 eV or more. Those starts moved HSE06's vertical levels by 0.4 eV, and formation energies in both HSE06 and r²SCAN by 0.2, apart from two sites in Si₃N₄. Where we compared them, HSE06's gaps of such cells lay from about 1.5 eV under measured ones (SiO₂ and AlN) to about 1 over (Nb₂O₅), so whether a level near an edge is in a real film's gap isn't settled.", "check_against_measurements": "In HSE06, eleven vertical levels in amorphous oxides were 0.9 eV from measured absorption, photoemission and detrapping energies (root mean square), which misses our bar of 0.6, though an absorption also has the attraction that these leave out. The error in a change was 1.2 eV, against 2.1 for predicting none. HSE06's thermodynamic levels in two silicate glasses failed against redox potentials in melts: under 80% of pairs were in order, and changes were worse than predicting none. A melt compensates each charge and these cells don't, and the errors follow the defect's charge, by about 1 eV for each unit.", "definitions": "A level is the Fermi level at which two relaxed charges are equal in energy, whatever barrier lies between them. A vertical level keeps the atoms of its first charge, and has no attraction between electron and hole. Each method's edges are its own highest filled and lowest empty levels of the same cell with nothing added. They can be tail states, and they and the film's own traps can lie on the miscoordinated atoms that a fast quench leaves. U is the level at which a charge gains an electron less that at which it loses one. It is given only at sites where every carrier is on or beside the defect, and the spin on the Li changes in both steps with no bond between anions made or broken, so its mean needn't be the difference of the mean levels. A carrier counts as spread if under about half of it lies in a sphere of 15 atoms' volume. So small a cell can't hold a shallow, hydrogen-like state. A state with no unpaired electron is spin-restricted. Each method has its own state of each charge, which is the lowest that it found, except that one with a spread carrier has to be 0.7 eV lower to count, and one with a carrier trapped elsewhere 0.5 eV. Charges that weren't tried can be lower, as the film itself can trap further carriers. A bond is any contact within 0.45 Å of the covalent radii's sum that no third atom bridges at over 80°. Formation energies have the Fermi level at the method's own valence edge, and exchange atoms with bcc Li. They leave out what the glass itself gained, where undoing the defect shows a gain. If the Li held all the change, its formal valence would be the charge. An atom's spin or share is that in its Voronoi cell.", "charges_tried": ["+1", "0"], "site": "6 of 6", "place_angstrom": [1.9, 10.86, 8.31], "the_host_cells_atoms_by_number_of_bonds_in_r2scan": {"Hf": {"5": 1, "6": 12, "7": 19, "8": 4}, "O": {"2": 3, "3": 42, "4": 25, "5": 2}}, "structure_before_relaxing_made_from_the_r2scan_host": {"lattice_angstrom": [[11.318, 0.218, -0.187], [0.216, 10.967, -0.018], [-0.187, -0.018, 10.689]], "positions_angstrom": {"Hf1": [10.1, 7.27, 6.88], "Hf2": [10.08, 7.34, -0.16], "Hf3": [4.22, 4.71, 1.27], "Hf4": [3.18, 8.56, 7.41], "Hf5": [4.3, 5.72, 5.97], "Hf6": [0.74, 1.91, 9.26], "Hf7": [3.31, 7.65, 10.53], "Hf8": [9.92, 6.94, 3.65], "Hf9": [4.31, 1.42, 3.61], "Hf10": [8.03, 4.73, 6.18], "Hf11": [7.99, 10.23, 10.1], "Hf12": [1.18, 5.61, 9.34], "Hf13": [7.8, 1.91, 4.42], "Hf14": [5.63, 3.45, 8.88], "Hf15": [8.94, 9.8, 5.06], "Hf16": [10.22, 3.78, 3.94], "Hf17": [-0.33, 9.79, 8.67], "Hf18": [8.78, 4.35, 9.51], "Hf19": [6.71, 10.39, 2.45], "Hf20": [6.57, 7.14, 8.35], "Hf21": [2.04, 3.28, 3.38], "Hf22": [1.45, 6.5, 2.17], "Hf23": [1.15, 5.49, 5.66], "Hf24": [7.9, 4.55, 2.11], "Hf25": [3.75, 8.6, 3.21], "Hf26": [6.62, 7.55, 4.53], "Hf27": [10.22, 2.08, 1.03], "Hf28": [1.9, 0.21, 1.03], "Hf29": [3.78, 1.9, 6.77], "Hf30": [4.54, -0.04, 9.56], "Hf31": [0.54, 1.5, 5.99], "Hf32": [6.94, 7.34, 1.05], "Hf33": [6.18, 10.42, 6.59], "Hf34": [1.08, 9.06, 5.13], "Hf35": [10.05, 9.96, 1.89], "Hf36": [8.76, 1.84, 7.6], "O37": [9.69, 5.17, 2.56], "O38": [3.11, 9.21, 5.15], "O39": [9.78, 5.43, 5.28], "O40": [1.72, 8.12, 3.36], "O41": [7.88, 0.41, 6.14], "O42": [3.01, 9.28, 1.21], "O43": [3.91, 9.16, 9.28], "O44": [-0.02, 0.03, 1.91], "O45": [1.46, 3.71, 9.03], "O46": [4.67, 6.93, 7.61], "O47": [5.22, 1.12, 5.49], "O48": [6.82, 5.11, 8.75], "O49": [8.09, 9.11, 1.48], "O50": [5.84, 8.35, 2.53], "O51": [0.67, 3.43, 5.29], "O52": [7.43, 2.56, 8.99], "O53": [6.85, 9.63, 4.55], "O54": [2.89, 4.73, 4.82], "O55": [10.83, 1.2, 7.48], "O56": [6.56, 8.44, 6.69], "O57": [8.64, 3.49, 0.59], "O58": [6.64, 10.46, 8.54], "O59": [4.18, 3.32, 2.84], "O60": [8.41, 6.46, 7.53], "O61": [6.31, 1.42, 3.07], "O62": [10.65, 7.96, 8.67], "O63": [4.65, 7.15, 4.48], "O64": [10.56, 7.67, 1.81], "O65": [8.84, 0.55, 0.82], "O66": [4.28, 10.51, 7.26], "O67": [7.81, 4.04, 4.18], "O68": [8.43, 6.07, 0.42], "O69": [6.09, 5.48, 1.71], "O70": [6.28, 10.68, 0.41], "O71": [13.85, 1.58, 2.38], "O72": [8.97, 2.56, 2.78], "O73": [8.68, 7.77, 5.19], "O74": [9.27, 3.87, 7.57], "O75": [4.69, 10.48, 3.01], "O76": [0.48, 5.53, 3.71], "O77": [0.31, 5.68, 7.47], "O78": [3.1, 5.57, 10.33], "O79": [8.67, 10.98, 3.39], "O80": [-0.68, 5.29, -0.74], "O81": [1.95, 1.55, 7.47], "O82": [4.43, 3.86, 7.11], "O83": [10.03, 2.55, 9.59], "O84": [2.17, 4.61, 1.87], "O85": [4.95, 3.51, 10.67], "O86": [4.87, 1.65, 8.45], "O87": [10.4, 9.15, 3.78], "O88": [9.76, 2.22, 5.3], "O89": [2.78, 1.97, 4.98], "O90": [3.51, 6.84, 1.9], "O91": [2.57, 6.8, 6.28], "O92": [0.65, 10.94, 4.84], "O93": [10.21, 9.42, -0.15], "O94": [1.0, 6.91, 0.3], "O95": [5.38, 7.29, 10.3], "O96": [8.98, 0.03, 8.69], "O97": [7.32, 2.83, 6.29], "O98": [11.37, 7.46, 5.24], "O99": [12.01, 2.19, 11.05], "O100": [2.2, 7.41, 8.86], "O101": [10.13, 9.39, 6.61], "O102": [0.15, 2.76, 2.81], "O103": [7.8, 8.15, 9.74], "O104": [3.03, 0.9, 10.38], "O105": [7.86, 6.76, 3.06], "O106": [1.33, 9.34, 7.2], "O107": [0.72, -0.22, 9.83], "O108": [6.39, 5.84, 5.77], "Li109": [1.9, 10.86, 8.31]}}, "gap_in_hse06_ev": 5.61, "gap_in_r2scan_ev": 4.49, "levels": [{"charges": "+1/0", "above_valence_edge_in_hse06_ev": 4.88, "below_conduction_edge_in_hse06_ev": 0.73, "above_valence_edge_in_r2scan_ev": 4.06, "notes_on_hse06": ["Here a carrier lies mainly on the film's atoms beyond the defect's first neighbours at charge 0, in a trap that the film has anyway or that the defect made."]}], "states_in_hse06": [{"charge": "+1", "unpaired_electrons": 0, "lowest_of_the_charges_tried_at_fermi_levels": "below 4.88 eV", "formation_energy_in_r2scan_ev": -4.05, "correction_included_in_hse06_ev": 0.15, "bonds_of_the_added_Li": "O at 1.90, O at 1.96, O at 2.00, O at 2.24, O at 2.27, O at 2.28 Å", "unpaired_electrons_tried_in_either_method": [0], "starts": {"HSE06": 1, "r²SCAN": 7}, "largest_force_ev_per_angstrom": 0.04, "relaxed_positions_of_atoms_that_moved_over_0.15_angstrom": {"Hf4": [3.24, 8.43, 7.34], "O104": [3.0, 0.82, 10.25], "Li109": [2.33, 10.73, 8.42]}}, {"charge": "0", "unpaired_electrons": 1, "carriers": "some trapped elsewhere in the film", "lowest_of_the_charges_tried_at_fermi_levels": "above 4.88 eV", "formation_energy_in_r2scan_ev": 0.01, "bonds_of_the_added_Li": "O at 1.93, O at 1.97, O at 1.98, O at 2.07, O at 2.27, O at 2.35 Å", "atoms_with_most_spin": [{"atom": "Hf33", "spin": 0.37, "from_the_added_atom_angstrom": 4.1, "bonds": "O at 2.03, O at 2.08, O at 2.09, O at 2.14, O at 2.32, O at 2.41 Å"}, {"atom": "Hf4", "spin": 0.21, "from_the_added_atom_angstrom": 2.7, "bonds": "O at 2.11, O at 2.14, O at 2.14, O at 2.15, O at 2.15, O at 2.25, O at 2.35 Å"}], "other_minima": [{"uncorrected_energy_over_this_in_hse06_ev": 0.09, "unpaired_electrons": 1}, {"uncorrected_energy_over_this_in_hse06_ev": 0.18, "unpaired_electrons": 1}], "unpaired_electrons_tried_in_either_method": [1], "starts": {"HSE06": 3, "r²SCAN": 14}, "largest_force_ev_per_angstrom": 0.043, "relaxed_positions_of_atoms_that_moved_over_0.15_angstrom": {"Hf4": [3.3, 8.49, 7.31], "Hf33": [6.02, 10.31, 6.6], "O56": [6.86, 8.41, 6.72], "O66": [4.11, 10.7, 7.36], "Li109": [2.31, 10.74, 8.38]}}]}